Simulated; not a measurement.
{"material": "amorphous Ta₆₀Nb₂₃La₁₇ oxide", "nominal_atomic_percent": {"La": 5.11, "Nb": 6.91, "O": 69.97, "Ta": 18.02}, "how_its_cells_were_made": "The learned potential PET-MAD-S 1.6 cooled 6 melts of about 100 atoms (starting temperature 3900 to 4400 K) at 85 to 98 K/ps, with its pressure corrected to DFT's, to 45% of their starting temperature, and then to 300 K in a few ps. VASP, in r²SCAN+rVV10 without spin, then relaxed each glass's atoms and volume at 0 K. Springs kept the hot anions from pairing. So fast a quench leaves more disorder than a real glass has, and the composition may really crystallise or unmix.", "cell": "Number 4 of 6. One cell's values scatter about the glass's.", "atoms_in_the_cell": {"La": 5, "Nb": 7, "O": 70, "Ta": 18}, "structure": {"method": "A learned potential's quench, last relaxed in r²SCAN+rVV10 by our DFT code.", "cubic_cell_side_angstrom": 11.371, "positions_angstrom": {"La": [[8.7, 0.9, 1.37], [5.61, 2.14, 10.83], [5.46, 7.82, 6.8], [10.26, 3.87, 3.36], [2.08, 2.06, 8.84]], "Nb": [[9.43, 8.92, 3.11], [2.83, 10.84, 6.6], [7.73, 5.84, 9.01], [10.84, 9.78, 11.21], [10.08, 8.43, 8.0], [7.63, 6.58, 1.16], [3.02, 3.71, 2.95]], "O": [[8.56, 7.54, 8.46], [4.01, 11.25, 4.83], [8.28, 6.11, 10.72], [10.42, 8.46, 6.15], [4.43, 2.61, 3.16], [10.99, 0.34, 0.22], [9.05, 10.43, 10.53], [7.41, 8.69, 5.99], [9.71, 9.93, 1.6], [10.68, 7.59, 3.54], [8.03, 7.75, 2.7], [10.81, 7.91, 0.51], [2.71, 4.14, 4.94], [9.11, 4.0, 5.67], [1.39, 9.83, 11.3], [4.21, 9.43, 10.76], [6.35, 11.14, 0.35], [8.4, 2.27, 3.39], [1.73, 9.29, 6.01], [10.29, 2.82, 1.26], [1.07, 6.54, 5.55], [10.95, 0.99, 2.85], [11.05, 9.26, 9.38], [3.38, 5.71, 2.88], [3.91, 5.85, 7.48], [11.1, 9.99, 4.19], [6.12, 2.31, 5.22], [5.15, 8.79, 3.97], [6.76, 10.01, 9.16], [2.06, 8.33, 3.5], [1.8, 11.3, 8.04], [6.15, 5.66, 1.38], [9.28, 4.86, 8.34], [1.57, 0.47, 5.25], [3.99, 3.35, 9.39], [6.35, 1.15, 8.74], [4.13, 9.68, 7.16], [1.41, 2.85, 2.62], [11.03, 2.43, 5.26], [11.21, 5.08, 10.5], [9.39, 5.65, 1.57], [6.66, 0.02, 6.33], [1.55, 4.74, 7.69], [4.05, 10.47, 1.95], [6.82, 4.4, 4.05], [3.48, 4.05, 1.08], [4.19, 5.81, 10.39], [6.01, 6.71, 8.86], [9.4, 1.16, 8.3], [4.17, 7.63, 1.56], [11.16, 6.77, 8.16], [6.39, 0.52, 3.18], [5.51, 3.64, 7.2], [0.49, 5.3, 2.32], [11.07, 3.07, 7.94], [3.91, 1.25, 7.15], [6.97, 8.18, 0.29], [8.04, 1.54, 10.61], [2.02, 0.58, 1.4], [7.09, 5.72, 6.78], [9.65, 0.51, 5.83], [1.81, 6.42, 0.42], [8.99, 10.11, 7.75], [3.53, 0.74, 10.53], [3.79, 6.78, 5.21], [6.64, 2.62, 1.42], [6.6, 4.28, 9.51], [8.47, 10.21, 4.1], [7.79, 2.55, 7.02], [1.22, 2.6, 10.87]], "Ta": [[2.51, 5.5, 6.16], [11.18, 6.06, 0.82], [5.71, 1.67, 7.02], [6.06, 9.58, 10.82], [7.18, 4.1, 5.91], [2.99, 10.77, 0.31], [4.87, 4.9, 8.85], [5.03, 10.66, 3.5], [0.59, 8.33, 4.91], [0.56, 1.84, 1.03], [11.16, 4.97, 8.63], [8.15, 10.35, 6.03], [9.72, 2.35, 6.76], [11.25, 0.56, 4.6], [3.54, 5.97, 0.76], [8.15, 0.21, 9.3], [6.55, 2.57, 3.28], [3.72, 7.57, 3.42]]}}, "density": {"method": "The volume that VASP's r²SCAN+rVV10 gave after the learned potential's quench.", "known_error": "It was 4% from the measured density (root mean square) in 45 oxide glasses and dense films.", "g_per_cm3": 6.46}, "thermal_conductivity": {"method": "Calculated by the harmonic theory of Allen and Feldman, in r²SCAN+rVV10 without spin, by our plane-wave PAW DFT code. That relaxed the cell's atoms again at its volume, to 0.003 eV/Å, and found its force constants by perturbation theory, at 500 eV and Γ. They were interpolated to 4×4×4 wavevectors, with the long-ranged forces of the Born charges. A mode's diffusivity sums its couplings to the others by the heat flux, and we gave that sum's delta function a Gaussian's standard deviation of 1 meV, which is four spacings of the lower half of the modes. The modes have Bose–Einstein statistics, and the structure is frozen at every temperature. Anharmonicity, the long free paths of sound waves, any electrons' heat and a film's interfaces are left out.", "known_error": "It usually reads low, and it failed its check on films. For about 55 bulk oxide glasses at room temperature, it gave a median 0.8 of the measured value, and 0.65 to 1.1 for eight in ten. About a quarter of those were measured as diffusivities, which we multiplied by our own heat capacities. For 19 oxide and nitride films the median was 0.8 too, but that range was 0.5 to 1.6, and it predicted the changes between one laboratory's films no better than assuming none. In–Zn and In–Ga–Zn oxides read 0.45 to 0.75, and no oxide of Hf or Zr could be checked. Other temperatures are nearly unchecked, and the cold values can be much lower still, as Si₃N₄'s was at 100 K.", "cautions": ["Some of these results are doubtful; see the notes after them."], "at_300_k_w_per_m_k": 0.659, "along_x_y_and_z_at_300_k_w_per_m_k": [0.693, 0.603, 0.681], "by_temperature_w_per_m_k": {"100 K": 0.362, "150 K": 0.478, "200 K": 0.558, "250 K": 0.616, "300 K": 0.659, "400 K": 0.715, "500 K": 0.748, "600 K": 0.769}, "notes_on_the_results": {"cautions": ["In this cell, some interpolated modes away from Γ are imaginary, and are left out."]}}, "dielectric_response": {"method": "Perturbation theory in r²SCAN+rVV10 by our DFT code, on a shifted 2×2×2 mesh, with the ions' part from the harmonic modes at Γ. One soft mode can dominate that part in a cell.", "known_error": "These weren't themselves checked against measurements. In 356 oxide cells both constants were a median 2% above those of a method in VASP, whose static constant erred by about 25% against measured oxides. That one was 1.6 to 1.8 times too high for five of nine films with much La or Zr, and only 0.4 to 0.6 of the four highest measured constants, those of Nb₂O₅, SrTa₂O₆, LaLuO₃ and a bismuth borate.", "electronic_dielectric_constant": 4.18, "static_dielectric_constant": 17.9, "mean_born_charges_e": {"La": 4.52, "Nb": 6.15, "O": -2.44, "Ta": 5.85}}, "run_times": ["r²SCAN+rVV10 relaxation, perturbation theory with a field and Allen–Feldman sums in our DFT code (100 atoms): 656 s on 16 vCPUs (AMD EPYC)."]}